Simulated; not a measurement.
{"formula": "CaB6", "space_group": "Pm-3m", "property": "the elastic constants, and the bulk, shear and Young's moduli", "method": {"name": "small strains, starting from the crystal as relaxed in AM05", "program": "VASP 6.6.1", "run_in": "AM05", "as_run": ["VASP strained the relaxed crystal, in AM05."], "in_general": "The cell is strained slightly along each independent direction, its atoms are relaxed, and the elastic constants are read from the stresses, in the ground state's own method and magnetic order. The moduli are Hill's means for a dense polycrystal at 0 K. They say how a perfect crystal gives at first, and nothing of when it yields or breaks. Our DFT code, VASP or ABINIT gives the forces and stresses, and our own scripts fit the constants to them. Outside our DFT code they also relax the atoms, and they correct VASP's stress for its cutoff."}, "notes": ["VASP strained the relaxed crystal, in AM05."], "caution": "Some of these results are doubtful; see the notes after them.", "values": {"bulk_modulus_in_GPa": 153, "shear_modulus_in_GPa": 84, "Young's_modulus_in_GPa": 213}, "structure": {"cell": {"a": 4.128}, "sites": [["Ca", "1a", 0, 0, 0], ["B", "6f", 0.2015, 0.5, 0.5]], "relaxed_in": "AM05", "starting_structure": "a measured one from the Crystallography Open Database"}, "notes_on_the_results": {"notes": ["Elastic constants in GPa (atoms relaxed under strains of about 1%): C₁₁ = 443, C₁₂ = 7.2, C₄₄ = 38.7.", "A polycrystal, by Hill's mean: bulk modulus 153 GPa, shear modulus 84.0 GPa, Young's modulus 213 GPa, Poisson's ratio 0.27. The crystal is so anisotropic that the mean is only a rough guide, since Reuss's and Voigt's bounds put the shear modulus between 57.6 and 110 GPa."]}, "run_times": {"this_calculation": ["The learned potential PET-OMat, finite-difference Hessian to precondition DFT's relaxation, 2 runs (7 atoms): 11 to 14 s each on 4 vCPUs (Intel Xeon).", "VASP, AM05 relaxation in a fixed cell for the elastic constants, 2 runs (7 atoms, 16×16×16 k-mesh, 3 steps): 2.3 to 3.2 min each on 16 vCPUs.", "Together these used 89 vCPU-minutes."]}}